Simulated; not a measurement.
{"formula": "CaMgGe2O6", "space_group": "C2/c", "property": "infrared spectrum", "method": {"name": "r²SCAN, from the harmonic vibrations at Γ and the Born charges", "program": "dft", "known_error": "In our tests of r²SCAN on 200 measured infrared and Raman lines of 41 crystals, half of the frequencies were within 1.6% and nine in ten within 7%, soft ones worst, but no intensity was compared with a measurement."}, "notes": ["By symmetry, the optical modes are 14Ag + 16Bg, seen in Raman spectra alone; and 13Au + 14Bu, seen in infrared spectra alone.", "The lines are at their harmonic, transverse frequencies. Stability away from Γ wasn't calculated. Intensities are areas, averaged over directions and for a mole of the formula as it's written. A relative one has the largest as 100, and is null where symmetry forbids the line. Brackets give the direction of the field that is absorbed. Only the main shares of the kinetic energy are given. A line with no motion named may still stretch bonds.", "The remaining notes are on the crystal's structure and ground state.", "The gap in r²SCAN is typically 20 to 30% too narrow, by our tests."], "caution": "Some of these results are doubtful; see the notes after them.", "values": {"infrared_active_lines": 27, "strongest_line_cm-1": 779, "its_intensity_km_per_mol": 851, "total_intensity_km_per_mol": 5885, "highest_polar_longitudinal_frequency_cm-1": 886, "lines": [{"frequency_cm-1": 95, "symmetry": "Ag", "relative_intensity": null, "raman_active": true, "kinetic_energy": "Ge 63%, O 37%"}, {"frequency_cm-1": 102, "symmetry": "Bg", "relative_intensity": null, "raman_active": true, "kinetic_energy": "Ge 59%, Ca 20%, O 20%"}, {"frequency_cm-1": 141, "symmetry": "Bu (⊥ b)", "relative_intensity": 7, "raman_active": false, "kinetic_energy": "O 53%, Ca 20%"}, {"frequency_cm-1": 151, "symmetry": "Bg", "relative_intensity": null, "raman_active": true, "kinetic_energy": "Ca 55%, O 39%"}, {"frequency_cm-1": 151, "symmetry": "Ag", "relative_intensity": null, "raman_active": true, "kinetic_energy": "Ge 50%, Ca 29%, O 21%"}, {"frequency_cm-1": 154, "symmetry": "Bu (⊥ b)", "relative_intensity": 3, "raman_active": false, "kinetic_energy": "Ca 47%, O 24%, Ge 21%"}, {"frequency_cm-1": 166, "symmetry": "Bg", "relative_intensity": null, "raman_active": true, "kinetic_energy": "Ca 41%, Ge 32%, O 25%"}, {"frequency_cm-1": 178, "symmetry": "Au (∥ b)", "relative_intensity": 1, "raman_active": false, "kinetic_energy": "O 46%, Ge 45%"}, {"frequency_cm-1": 180, "symmetry": "Ag", "relative_intensity": null, "raman_active": true, "kinetic_energy": "O 70%, Ge 25%"}, {"frequency_cm-1": 190, "symmetry": "Bg", "relative_intensity": null, "raman_active": true, "kinetic_energy": "Ge 34%, O 25%, Ca 24%"}, {"frequency_cm-1": 196, "symmetry": "Au (∥ b)", "relative_intensity": 14, "raman_active": false, "kinetic_energy": "Ca 65%, Ge 18%"}, {"frequency_cm-1": 197, "symmetry": "Ag", "relative_intensity": null, "raman_active": true, "kinetic_energy": "Ge 41%, O 28%, Ca 24%"}, {"frequency_cm-1": 213, "symmetry": "Bu (⊥ b)", "relative_intensity": 19, "raman_active": false, "kinetic_energy": "O 61%, Ge 36%"}, {"frequency_cm-1": 244, "symmetry": "Au (∥ b)", "relative_intensity": 1, "raman_active": false, "kinetic_energy": "Ge 53%, O 46%"}, {"frequency_cm-1": 249, "symmetry": "Bu (⊥ b)", "relative_intensity": 19, "raman_active": false, "kinetic_energy": "O 51%, Ge 23%"}, {"frequency_cm-1": 252, "symmetry": "Bg", "relative_intensity": null, "raman_active": true, "kinetic_energy": "Ge 39%, O 38%, Mg 18%"}, {"frequency_cm-1": 256, "symmetry": "Ag", "relative_intensity": null, "raman_active": true, "kinetic_energy": "Ca 35%, Ge 31%, O 30%"}, {"frequency_cm-1": 261, "symmetry": "Bu (⊥ b)", "relative_intensity": 0, "raman_active": false, "kinetic_energy": "Ca 47%, O 32%"}, {"frequency_cm-1": 268, "symmetry": "Bu (⊥ b)", "relative_intensity": 20, "raman_active": false, "kinetic_energy": "Ca 40%, O 35%, Mg 23%"}, {"frequency_cm-1": 273, "symmetry": "Bg", "relative_intensity": null, "raman_active": true, "kinetic_energy": "O 62%, Ge 22%"}, {"frequency_cm-1": 275, "symmetry": "Au (∥ b)", "relative_intensity": 8, "raman_active": false, "kinetic_energy": "O 67%, Ge 26%"}, {"frequency_cm-1": 295, "symmetry": "Bg", "relative_intensity": null, "raman_active": true, "kinetic_energy": "O 60%, Ca 29%"}, {"frequency_cm-1": 298, "symmetry": "Ag", "relative_intensity": null, "raman_active": true, "kinetic_energy": "O 93%"}, {"frequency_cm-1": 308, "symmetry": "Bg", "relative_intensity": null, "raman_active": true, "kinetic_energy": "Mg 42%, O 38%, Ge 15%"}, {"frequency_cm-1": 317, "symmetry": "Au (∥ b)", "relative_intensity": 0, "raman_active": false, "kinetic_energy": "Mg 40%, O 22%, Ca 19%"}, {"frequency_cm-1": 320, "symmetry": "Au (∥ b)", "relative_intensity": 9, "raman_active": false, "kinetic_energy": "O 91%"}, {"frequency_cm-1": 320, "symmetry": "Ag", "relative_intensity": null, "raman_active": true, "kinetic_energy": "Mg 55%, O 35%"}, {"frequency_cm-1": 340, "symmetry": "Bu (⊥ b)", "relative_intensity": 68, "raman_active": false, "kinetic_energy": "O 63%, Mg 30%"}, {"frequency_cm-1": 341, "symmetry": "Bg", "relative_intensity": null, "raman_active": true, "kinetic_energy": "O 71%, Mg 20%"}, {"frequency_cm-1": 343, "symmetry": "Ag", "relative_intensity": null, "raman_active": true, "kinetic_energy": "O 74%, Mg 20%"}, {"frequency_cm-1": 359, "symmetry": "Bu (⊥ b)", "relative_intensity": 50, "raman_active": false, "kinetic_energy": "O 68%, Mg 24%"}, {"frequency_cm-1": 373, "symmetry": "Au (∥ b)", "relative_intensity": 71, "raman_active": false, "kinetic_energy": "O 76%, Ge 16%"}, {"frequency_cm-1": 396, "symmetry": "Ag", "relative_intensity": null, "raman_active": true, "kinetic_energy": "O 86%"}, {"frequency_cm-1": 397, "symmetry": "Bu (⊥ b)", "relative_intensity": 47, "raman_active": false, "kinetic_energy": "O 58%, Mg 28%"}, {"frequency_cm-1": 403, "symmetry": "Bu (⊥ b)", "relative_intensity": 18, "raman_active": false, "kinetic_energy": "O 62%, Mg 34%"}, {"frequency_cm-1": 407, "symmetry": "Au (∥ b)", "relative_intensity": 31, "raman_active": false, "kinetic_energy": "O 65%, Ge 18%, Mg 16%"}, {"frequency_cm-1": 408, "symmetry": "Bg", "relative_intensity": null, "raman_active": true, "kinetic_energy": "Mg 70%, O 25%"}, {"frequency_cm-1": 430, "symmetry": "Ag", "relative_intensity": null, "raman_active": true, "kinetic_energy": "O 83%"}, {"frequency_cm-1": 430, "symmetry": "Bg", "relative_intensity": null, "raman_active": true, "kinetic_energy": "O 71%"}, {"frequency_cm-1": 445, "symmetry": "Au (∥ b)", "relative_intensity": 0, "raman_active": false, "kinetic_energy": "O 93%"}, {"frequency_cm-1": 457, "symmetry": "Bg", "relative_intensity": null, "raman_active": true, "kinetic_energy": "O 90%"}, {"frequency_cm-1": 490, "symmetry": "Au (∥ b)", "relative_intensity": 2, "raman_active": false, "kinetic_energy": "O 80%, Ge 18%"}, {"frequency_cm-1": 507, "symmetry": "Bu (⊥ b)", "relative_intensity": 20, "raman_active": false, "kinetic_energy": "O 69%, Ge 24%"}, {"frequency_cm-1": 516, "symmetry": "Bg", "relative_intensity": null, "raman_active": true, "kinetic_energy": "O 70%, Ge 28%"}, {"frequency_cm-1": 548, "symmetry": "Ag", "relative_intensity": null, "raman_active": true, "kinetic_energy": "O 80%, Ge 17%"}, {"frequency_cm-1": 715, "symmetry": "Bu (⊥ b)", "relative_intensity": 88, "raman_active": false, "kinetic_energy": "O 92%", "motion": "stretches Ge–O"}, {"frequency_cm-1": 718, "symmetry": "Ag", "relative_intensity": null, "raman_active": true, "kinetic_energy": "O 92%", "motion": "stretches Ge–O"}, {"frequency_cm-1": 761, "symmetry": "Bg", "relative_intensity": null, "raman_active": true, "kinetic_energy": "O 88%", "motion": "stretches Ge–O"}, {"frequency_cm-1": 763, "symmetry": "Au (∥ b)", "relative_intensity": 44, "raman_active": false, "kinetic_energy": "O 89%", "motion": "stretches Ge–O"}, {"frequency_cm-1": 779, "symmetry": "Bu (⊥ b)", "relative_intensity": 100, "raman_active": false, "kinetic_energy": "O 82%, Ge 18%", "motion": "stretches Ge–O"}, {"frequency_cm-1": 816, "symmetry": "Ag", "relative_intensity": null, "raman_active": true, "kinetic_energy": "O 81%, Ge 19%", "motion": "stretches Ge–O"}, {"frequency_cm-1": 822, "symmetry": "Bg", "relative_intensity": null, "raman_active": true, "kinetic_energy": "O 86%", "motion": "stretches Ge–O"}, {"frequency_cm-1": 825, "symmetry": "Au (∥ b)", "relative_intensity": 32, "raman_active": false, "kinetic_energy": "O 91%", "motion": "stretches Ge–O"}, {"frequency_cm-1": 841, "symmetry": "Bu (⊥ b)", "relative_intensity": 11, "raman_active": false, "kinetic_energy": "O 87%", "motion": "stretches Ge–O"}, {"frequency_cm-1": 845, "symmetry": "Ag", "relative_intensity": null, "raman_active": true, "kinetic_energy": "O 91%", "motion": "stretches Ge–O"}, {"frequency_cm-1": 851, "symmetry": "Bg", "relative_intensity": null, "raman_active": true, "kinetic_energy": "O 93%", "motion": "stretches Ge–O"}, {"frequency_cm-1": 854, "symmetry": "Au (∥ b)", "relative_intensity": 8, "raman_active": false, "kinetic_energy": "O 88%", "motion": "stretches Ge–O"}]}, "structure": {"cell": {"a": 10.124, "b": 8.95, "c": 5.432, "beta": 105.28}, "sites": [["Ca", "4e", 0, 0.1949, 0.25], ["Mg", "4e", 0, 0.5886, 0.25], ["Ge", "8f", 0.2156, 0.0991, 0.7727], ["O", "8f", 0.1081, 0.4089, 0.1333], ["O", "8f", 0.1355, 0.2633, 0.6591], ["O", "8f", 0.1411, 0.0286, 0.0144]], "relaxed_in": "r²SCAN", "starting_structure": "a calculated one from the Materials Cloud three-dimensional crystals database, as copied in the data set Massive Atomic Diversity"}, "ground_state": {"method": "r²SCAN", "program": "dft", "energy_above_hull_meV_per_atom": 0, "magnetic_order": "none"}, "notes_on_the_results": {"notes": ["The second strongest line, at 715 cm⁻¹, is 88% as strong as the strongest, so a small error could make them change places.", "The Born charges, as means over directions and each element's atoms, are 2.45 for Ca, 2.23 for Mg, 3.22 for Ge and −1.85 for O."]}, "run_times": {"this_property": ["r²SCAN DFPT Γ-point phonons, permittivity and Born charges with their ground state (20 atoms, 48 k-points, further k-points of its own for the field's response): 53 s on 16 vCPUs (Intel Xeon)."]}}